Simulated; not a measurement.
{"formula": "BaPdIn2Sn", "space_group": "I4mm", "property": "band gap", "method": {"name": "HSE06, without phonons or spin–orbit coupling", "program": "dft", "known_error": "In our tests HSE06 closed several narrow gaps, of up to 0.3 eV, and an optical one of 0.75 eV. A zero can also be false where the real crystal has a lower symmetry."}, "structure": {"cell": {"a": 4.792, "c": 11.825}, "sites": [["Ba", "2a", 0, 0, 0], ["Pd", "2a", 0, 0, 0.366], ["In", "4b", 0, 0.5, 0.2578], ["Sn", "2a", 0, 0, 0.5929]], "relaxed_in": "r²SCAN", "starting_structure": "a calculated one from the Open Quantum Materials Database"}, "values": {"band_gap_eV": 0.0, "band_gap_with_spin_orbit_eV": null}, "ground_state": {"method": "r²SCAN", "program": "dft", "energy_above_hull_meV_per_atom": 0, "band_gap_eV": 0.0, "band_gap_with_spin_orbit_eV": 0.0, "magnetic_order": "none"}, "notes_on_the_results": {"notes": ["HSE06 with spin–orbit coupling wasn't run, since so plain a metal would have no gap with it either."]}, "run_times": {"this_property": ["HSE06 single point with band energies (5 atoms, 147 k-points, bands at 6 k-points): 54 s on 16 vCPUs (AMD EPYC)."]}}